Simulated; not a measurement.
{"molecule": "AlMe2(CF3)", "what": "The cross section and rate for the ionisation of dimethyl(trifluoromethyl)aluminium by electrons, with its polarisability, in the gas", "formula": "C3H6AlF3", "ligands": {"Me": "methyl", "CF3": "trifluoromethyl"}, "about": "Each species is calculated as one molecule in vacuum, in its lowest form found. Molecules are chosen to fill series, and some have never been made.", "series": ["The ions of MMe2(CF3), in the gas", "The ions of Al(CF3)X2, in the gas", "The ions of AlMe2X, in the gas", "The ions of AlMeₙ(CF3), in the gas", "The ions of AlMe₃₋ₙ(CF3)ₙ, in the gas"], "method": {"structure": "The lowest form found of the neutral, a singlet, from starts that the learned potential OrbMol-v2 proposed. It was relaxed in ωB97X-D3(BJ), in PySCF.", "cross_section": "The binary-encounter-Bethe (BEB) model of Kim and Rudd (Phys. Rev. A 50, 3954), a formula with no fitted constant, on the binding and kinetic energies of Hartree–Fock orbitals from PySCF 2.15.1. Those are in def2-TZVP. The level with the largest share (52%) of the orbital that ωB97X-D3(BJ)'s ion lacks is moved to ωB97M-V's vertical ionisation energy, as is any that lies above that, and the others keep Hartree–Fock's energies, which are often too deep. The rates depend strongly on those levels, so they're rougher than the peak. It's the total over all the ions that a collision gives, but leaves out excitation followed by autoionisation. Orbitals of like energies are listed together. Atoms beyond Ne have that basis uncontracted, and SBKJC core potentials, after Huo and Kim (Chem. Phys. Lett. 319, 576). Ionisation from those cores is left out.", "on_G₀W₀'s_levels": "The same sum, on ωB97X-D3(BJ)'s orbitals in that basis, with their binding energies from PySCF's G₀W₀ (density-fitted, by analytic continuation), and with no level moved. Each estimates a band of the photoelectron spectrum, without spin–orbit coupling, though beyond about 20 eV a real band often breaks up into satellites. Levels that DFT puts deeper than 40 eV only keep DFT's energies, and are marked so. A level's make-up is Löwdin's, in the free atoms' orbitals.", "dipole_and_polarisability": "ωB97M-V without its VV10 term, in PySCF, with all electrons in x2c-TZVPPall and diffuse functions. The polarisability is the electronic part alone, from the dipole in small static fields."}, "checks_against_measurements": ["On 13 measured peak cross sections of main-group molecules (etchants, CO2 and halides of Si, Ga, Ge and Sn), BEB on Hartree–Fock's levels is off by a mean of 1.54 Å² (20.6%), and it misses the limits that were set beforehand (20% in values, 50% in their differences, and 85% of those with the right sign). Its mean signed error is -9.8%, and its largest is 3.71 Å². Its differences between related molecules are 38% off, and 10 of the 11 that are clearly not zero have the right sign. On those 13, BEB on G₀W₀'s levels is off by 22.7%, and misses the limits too. On 7 more (alcohols, oxides of nitrogen and C2H2), which are too few to judge, the two are off by 12.5% and 20.6%, or 16.1% and 19.5% with a rough value for SiMe4.", "The rates, and the cross sections away from the peak, aren't checked.", "On 240 measured photoelectron bands up to 20 eV, of 50 small closed-shell molecules with no metal (matched in order), G₀W₀ is off by a mean of 0.24 eV (1.6%) and at most 1.0 eV, which passes the limit of 3% that was set beforehand. On 58 measured first bands of closed shells, many with heavy atoms, G₀W₀ is off by a mean of 0.15 eV (1.3%) and at most 0.5 eV, which passes the limit of 3% that was set beforehand. Radicals' aren't checked.", "On 16 measured polarisabilities (of hydrides, halides, three metallocenes and OsO4), ωB97M-V is off by a mean of 0.31 Å³ (3.6%), which passes the limit of 6% that was set beforehand, as do its trends. It had no case like this one, so this counts as unchecked."], "doubts": ["Some of these results are doubtful; see the notes after them."], "vertical_ionisation_energy_eV": {"ωB97M-V": 10.64, "PBE0-D3(BJ)": 10.31, "r²SCAN-D4": 10.02, "B2GP-PLYP-D3(BJ)": 10.62, "CCSD(T)": 10.79}, "Hartree–Fock_orbitals_[binding_eV,kinetic_eV,electrons]": [[11.5, 27.2, 2], [12.0, 46.7, 2, "moved to the ionisation energy"], [14.7, 35.3, 2], [15.0, 25.1, 6], [15.3, 25.4, 2], [17.0, 93.9, 2], [17.3, 90.5, 4], [18.5, 84.4, 4], [21.2, 62.7, 2], [21.3, 75.0, 4], [25.2, 32.6, 2], [25.3, 63.4, 2], [25.6, 44.9, 2], [43.5, 105.6, 4], [45.9, 92.1, 2], [305.0, 435.9, 4], [311.6, 436.5, 2], [715.9, 1013.4, 6]], "BEB_cross_section_Å²": {"12 eV": 0.173, "15 eV": 0.776, "20 eV": 3.07, "30 eV": 7.14, "50 eV": 11.0, "70 eV": 12.2, "100 eV": 12.4, "200 eV": 10.4, "500 eV": 6.46, "1000 eV": 4.01}, "its_peak": {"eV": 88, "Å²": 12.5}, "BEB_rate_coefficient_for_Maxwellian_electrons_m³_per_s": {"kT = 2 eV": {"value": 1.4e-16, "with_the_methods'_highest_and_lowest_ionisation_energies": [1.3e-16, 1.6e-16]}, "kT = 3 eV": {"value": 1.4e-15, "with_the_methods'_highest_and_lowest_ionisation_energies": [1.3e-15, 1.5e-15]}, "kT = 5 eV": {"value": 1.1e-14, "with_the_methods'_highest_and_lowest_ionisation_energies": [1.1e-14, 1.2e-14]}, "kT = 10 eV": {"value": 6.9e-14, "with_the_methods'_highest_and_lowest_ionisation_energies": [6.9e-14, 7.1e-14]}}, "on_G₀W₀'s_levels": {"G₀W₀_levels_[binding_eV,kinetic_eV,electrons,make-up]": [[10.9, 28.3, 2, "77% C 2p"], [11.1, 55.5, 2, "41% C 2p, 31% F 2p"], [13.7, 34.6, 2, "50% C 2p, 22% Al 3s"], [14.4, 25.7, 4, "59% C 2p, 36% H 1s"], [14.4, 29.0, 2, "56% C 2p, 34% H 1s"], [14.4, 56.5, 2, "44% F 2p, 33% C 2p"], [14.5, 70.8, 2, "64% F 2p, 21% C 2p"], [15.1, 86.4, 4, "91% F 2p"], [16.2, 84.7, 4, "99% F 2p"], [18.7, 55.9, 2, "56% F 2p, 32% C 2p"], [19.2, 76.7, 4, "76% F 2p"], [22.4, 33.6, 4, "50% C 2s, 37% H 1s"], [22.6, 79.1, 2, "54% F 2p, 23% C 2s"], [37.3, 106.1, 4, "84% F 2s"], [39.8, 90.5, 2, "70% F 2s"], [279.1, 435.5, 4, "99% C 1s", "DFT's"], [285.0, 435.9, 2, "100% C 1s", "DFT's"], [674.1, 1012.8, 6, "100% F 1s", "DFT's"]], "BEB_cross_section_Å²": {"12 eV": 0.189, "15 eV": 0.977, "20 eV": 3.75, "30 eV": 8.34, "50 eV": 12.5, "70 eV": 13.8, "100 eV": 13.9, "200 eV": 11.6, "500 eV": 7.17, "1000 eV": 4.44}, "its_peak": {"eV": 86, "Å²": 14.0}, "BEB_rate_coefficient_for_Maxwellian_electrons_m³_per_s": {"kT = 2 eV": 1.6e-16, "kT = 3 eV": 1.6e-15, "kT = 5 eV": 1.3e-14, "kT = 10 eV": 8.1e-14}, "agreement": "Its first level, at 10.95 eV, is 3% above ωB97M-V's vertical ionisation energy. Its peak is 12% above that on Hartree–Fock's levels, and its rate at kT = 3 eV is 19% above theirs."}, "in_ωB97M-V": {"dipole_moment_D": 3.31, "mean_polarisability_Å³": 9.92}, "atoms_in_ωB97X-D3(BJ)_Å": "Al 0.000 0.000 0.000; C -0.185 0.350 1.898; H -1.230 0.197 2.220; H 0.110 1.373 2.182; H 0.423 -0.358 2.487; C 0.561 1.236 -1.385; H -0.023 2.171 -1.348; H 1.618 1.523 -1.243; H 0.463 0.812 -2.397; F 0.686 -2.516 -1.110; C -0.427 -1.887 -0.615; F -0.918 -2.712 0.354; F -1.348 -1.915 -1.628", "notes_on_the_results": {"doubts": ["In B2GP-PLYP-D3(BJ), AlMe2(CF3)⁺ at the neutral's structure slid away from the electronic state that it started in."]}, "run_times": ["ωB97X-D3(BJ) relaxations of a neutral species, with its vibrations, and its single points in four functionals and with spin–orbit coupling, and its ions at that structure, its Hartree–Fock orbitals and its dipole in small fields, in PySCF (13 atoms): 392 s on 8 vCPUs (AMD EPYC).", "ωB97X-D3(BJ) single points of a neutral and its cation, with the neutral's Hartree–Fock orbitals and G0W0 levels, in PySCF (13 atoms): 119 s on 4 vCPUs (Intel Xeon)."]}